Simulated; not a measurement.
{"formula": "SrMg2Ga4", "space_group": "Immm", "property": "electric field gradients and quadrupole couplings", "method": {"name": "r²SCAN", "program": "dft", "known_error": "In our tests on 74 crystals, 83 quadrupole couplings of various elements lay typically 10% from the measured ones, and within 25% four times in five, though small ones can be far off."}, "notes": ["The gradients are for atoms at rest. Vzz is the tensor's principal value of largest size. A coupling is the size of eQVzz/h, for the isotope's tabulated quadrupole moment Q (Stone, IAEA, INDC(NDS)-0833, 2021). A site's number counts its element's sites in the structure's order."], "caution": "Some of these results are doubtful; see the notes after them.", "structure": {"cell": {"a": 4.215, "b": 4.378, "c": 16.982}, "sites": [["Sr", "2a", 0, 0, 0], ["Mg", "4j", 0.5, 0, 0.186], ["Ga", "4i", 0, 0, 0.4247], ["Ga", "4j", 0.5, 0, 0.3463]], "relaxed_in": "r²SCAN", "starting_structure": "a calculated one from the Alexandria database"}, "values": {"sites": {"Sr": {"Vzz_1e21_V_per_m2": 1.14, "asymmetry": 0.21, "isotope": "87Sr", "quadrupole_coupling_size_MHz": 8.37, "highest_NQR_line_MHz": 1.39}, "Mg": {"Vzz_1e21_V_per_m2": -1.38, "asymmetry": 0.57, "isotope": "25Mg", "quadrupole_coupling_size_MHz": 6.63, "highest_NQR_line_MHz": 1.88}, "Ga1": {"Vzz_1e21_V_per_m2": -3.49, "asymmetry": 0.06, "Vzz_axis": "along a", "isotope": "69Ga", "quadrupole_coupling_size_MHz": 14.4, "highest_NQR_line_MHz": 7.21}, "Ga2": {"Vzz_1e21_V_per_m2": 7.32, "asymmetry": 0.24, "Vzz_axis": "along b", "isotope": "69Ga", "quadrupole_coupling_size_MHz": 30.3, "highest_NQR_line_MHz": 15.3}}}, "ground_state": {"method": "r²SCAN", "program": "dft", "energy_above_hull_meV_per_atom": 45, "magnetic_order": "none"}, "notes_on_the_results": {"notes": ["By Löwdin's projections, Ga1's p orbital along the axis of Vzz holds 0.79 electrons, and the two across it 0.86 each on average; Ga2's p orbital along the axis of Vzz holds 0.88 electrons, and the two across it 0.94 each on average. These counts move charge from anions to cations, so they compare only between sites with like neighbours, and to about 0.03 electron. In our tests an imbalance of under 0.2 electron followed the gradient poorly.", "At Sr and Mg, a coarser mesh of k-points may change the gradient by up to a quarter, or by 0.04 × 10²¹ V/m² where it is small."]}, "run_times": {"this_property": ["r²SCAN single point with electric field gradients, 2 runs (7 atoms): 9 s (1,125 k-points) and 18 s (2,700 k-points) on 16 vCPUs (AMD EPYC).", "r²SCAN single point (7 atoms, 576 k-points): 20 s on 4 vCPUs (AMD EPYC).", "Together these used 8.5 vCPU-minutes."]}}